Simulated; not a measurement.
{"pair": "Ga–Os", "atomic_numbers": [31, 76], "series": ["Short-range repulsion between Ga and another atom", "Short-range repulsion between Os and another atom"], "about": "The energy of two neutral atoms as they're pushed together, over that of the separate atoms in the same method. It sets how an ion scatters and slows in plasma etching, sputtering and implantation. Each value is that of the lowest electronic state found with the nuclei at rest. A real collision can be too fast to stay in that state, and can eject electrons, and in a solid the neighbours change the last few eV.", "method": "All-electron calculations in PySCF, spin-unrestricted, with scalar relativity (spin-free X2C), Gaussian nuclei, density fitting and no spin–orbit coupling. The basis is Dyall's uncontracted all-electron triple-zeta one, to which we added even-tempered diffuse functions, and d and f functions in its gaps. It has no counterpoise correction. Of the functionals, r²SCAN is the main one, and only ωB97M-V has a term for dispersion.", "search": "At each distance r²SCAN searched the spins and the numbers of filled σ, π, δ and φ orbitals, in the like double-zeta basis, with real orbitals and the symmetry C2v. It moved one electron at a time, tried the neighbouring distances' configurations and orbitals, and tried opposite spins on the two atoms. The other methods ranked up to twelve of its configurations within 2 eV of its lowest, in that basis. Its own lowest few and each of theirs were then run in the triple-zeta basis, where each method gives its lowest. They all start from r²SCAN's orbitals, so they can miss a state that it puts higher or lacks, as where Hartree–Fock would part the two spins further, or slide into another of the same symmetry. No solution's stability was tested, so one may be a saddle point, and too high. For each free atom, up to eight within 2 eV were run in every method. A d-block atom was also run from every high-spin filling of its s and d orbitals, and of their hybrids. Under about 100 eV, Hartree–Fock then made a like search of its own for the pair, and gives the lower of its two results. MP2 and CCSD(T) weren't run on that search's states.", "correlated_methods": "CCSD(T) is unrestricted MP2 in the triple-zeta basis, plus the difference between CCSD(T) and MP2 in the double-zeta one, without its highest empty orbitals. For the pair it's the lowest over the configurations that are lowest in r²SCAN, ωB97M-V or MP2. A run with an amplitude over 0.6 has broken down, and isn't counted, for the pair or for an atom. CCSD(T) also needs the same Hartree–Fock determinant in both bases. So under 100 eV it isn't given where a jump in the difference between their MP2 correlation energies suggests otherwise, as at about 0.2% of points. MP2 and CCSD(T) correlate the outer 21 of the 107 electrons, and are given only at distances where a gap still lies between those and the rest. In MP2 tests of four heavy pairs that freeze shallow shells, that raised the repulsion by up to 4% at 20 to 110 eV, and by up to 16% at a few eV.", "formulas": "ZBL, Kr–C and Molière aren't calculations of this pair. They're the general screened Coulomb formulas that simulators of sputtering and implantation use, with the last two on Firsov's screening length, as in SDTrimSP's manual (Mutzke et al., report IPP 2019-02).", "numerical_checks": "A sample of 89 pairs was searched again, about twice as widely. Atoms with open d shells are the hardest to search, and there is one such atom in 39 of those pairs, and two in 14. Of the sample's 1845 distances, the second search was over 0.05 eV lower at 5 (at worst by 0.08 eV, for Mg–La at 2.2 Å, or 4% of its energy of 2.11 eV), and the first at 4 (at worst by 0.12 eV, for Br–Zr at 2 Å, or 7.1% of its energy of -1.67 eV). At 24 test geometries of 12 pairs, a much finer grid, exact integrals on the same density, and dropping fewer nearly dependent functions each moved r²SCAN's repulsion by at most 0.004 eV, and at most 0.7%.", "lab_check": "This sort of pair hasn't been checked against measurements, which we have only for pairs of noble gases. Pairs of noble gases missed our check against 26 curves of 14 pairs, which were fitted to the scattering of fast beams between 1954 and 1974, and mostly come from one review (Leonas, Sov. Phys. Usp. 15, 266 (1973)). At the middles of those curves, from 0.4 to 78 eV, r²SCAN's closest approach is off by a mean 5.4% (the mark was 5%, the signed mean is +3.7% and the worst 13%), CCSD(T)'s by 5.4% and the ZBL formula's by 9.7%. In its changes between pairs, of a mean 0.61 Å, r²SCAN is off by 21% (the mark was a third), with the right sign in 219 of the 222 over 0.1 Å.", "doubts": ["All the methods lack spin–orbit coupling, which is strong in Os. In rough tests of six pairs with W, Pt, Pb or Bi (smeared r²SCAN without spin, in the double-zeta basis), it raised the repulsion by 8 to 48% at 2 to 5 eV, and moved it by up to 5% near 35 eV, and by at most 0.6% over 200 eV. So the last few eV are probably too low, and the free atom's spin needn't be the real one's.", "Some of these results are doubtful; see the notes after them."], "free_atoms_in_r²SCAN": {"Ga": {"spin": 1, "highest_filled_level_eV": -3.18}, "Os": {"spin": 4, "highest_filled_level_eV": -5.02}}, "energies_eV": [{"distance_Å": 0.35, "r²SCAN": 8167.3, "LDA": 8149.7, "PBE0": 8162.3, "ωB97M-V": 8166.6, "Hartree–Fock": 8167.2, "ZBL": 9056.7, "Kr–C": 8246.9, "Molière": 9339.3}, {"distance_Å": 0.4, "r²SCAN": 5543.1, "LDA": 5529.3, "PBE0": 5539.7, "ωB97M-V": 5543.3, "Hartree–Fock": 5543.8, "ZBL": 6247.0, "Kr–C": 5642.4, "Molière": 6682.8}, {"distance_Å": 0.45, "r²SCAN": 3896.2, "LDA": 3884.8, "PBE0": 3893.9, "ωB97M-V": 3897.1, "Hartree–Fock": 3898.3, "ZBL": 4430.6, "Kr–C": 3964.2, "Molière": 4884.1}, {"distance_Å": 0.5, "r²SCAN": 2800.3, "LDA": 2790.7, "PBE0": 2798.9, "ωB97M-V": 2801.7, "Hartree–Fock": 2804.2, "ZBL": 3214.0, "Kr–C": 2847.1, "Molière": 3625.5}, {"distance_Å": 0.6, "r²SCAN": 1471.2, "LDA": 1464.7, "PBE0": 1470.7, "ωB97M-V": 1472.7, "Hartree–Fock": 1474.3, "ZBL": 1782.5, "Kr–C": 1547.6, "Molière": 2064.6}, {"distance_Å": 0.7, "r²SCAN": 802.3, "LDA": 797.6, "PBE0": 802.3, "ωB97M-V": 803.7, "Hartree–Fock": 804.6, "ZBL": 1042.1, "Kr–C": 887.1, "Molière": 1212.4}, {"distance_Å": 0.8, "r²SCAN": 463.3, "LDA": 459.4, "PBE0": 463.5, "ωB97M-V": 464.5, "Hartree–Fock": 466.2, "ZBL": 633.5, "Kr–C": 528.4, "Molière": 727.4}, {"distance_Å": 0.9, "r²SCAN": 279.2, "LDA": 275.8, "PBE0": 279.6, "ωB97M-V": 280.4, "Hartree–Fock": 283.1, "MP2": 282.0, "CCSD(T)": 282.6, "ZBL": 397.3, "Kr–C": 323.6, "Molière": 443.4}, {"distance_Å": 1.0, "r²SCAN": 172.3, "LDA": 169.1, "PBE0": 172.7, "ωB97M-V": 173.4, "Hartree–Fock": 177.0, "MP2": 174.2, "CCSD(T)": 175.1, "ZBL": 255.7, "Kr–C": 202.3, "Molière": 273.7}, {"distance_Å": 1.1, "r²SCAN": 107.6, "LDA": 104.7, "PBE0": 108.1, "ωB97M-V": 108.7, "Hartree–Fock": 112.7, "MP2": 108.8, "CCSD(T)": 109.8, "ZBL": 168.3, "Kr–C": 128.4, "Molière": 170.7}, {"distance_Å": 1.2, "r²SCAN": 67.83, "LDA": 65.2, "PBE0": 68.4, "ωB97M-V": 68.88, "Hartree–Fock": 72.96, "MP2": 68.63, "CCSD(T)": 69.53, "ZBL": 113.1, "Kr–C": 82.51, "Molière": 107.3}, {"distance_Å": 1.3, "r²SCAN": 43.03, "LDA": 40.61, "PBE0": 43.61, "ωB97M-V": 44.05, "Hartree–Fock": 48.18, "MP2": 43.71, "CCSD(T)": 44.43, "ZBL": 77.35, "Kr–C": 53.49, "Molière": 67.95}, {"distance_Å": 1.4, "r²SCAN": 26.99, "LDA": 25.03, "PBE0": 27.69, "ωB97M-V": 28.14, "Hartree–Fock": 31.14, "MP2": 27.25, "CCSD(T)": 28.29, "ZBL": 53.81, "Kr–C": 34.94, "Molière": 43.28}, {"distance_Å": 1.5, "r²SCAN": 16.14, "LDA": 14.57, "PBE0": 16.79, "ωB97M-V": 17.32, "Hartree–Fock": 20.14, "MP2": 16.29, "CCSD(T)": 17.27, "ZBL": 38.01, "Kr–C": 22.95, "Molière": 27.71}, {"distance_Å": 1.6, "r²SCAN": 9.092, "LDA": 7.707, "PBE0": 9.683, "ωB97M-V": 10.15, "Hartree–Fock": 12.96, "MP2": 9.549, "CCSD(T)": 10.16, "ZBL": 27.22, "Kr–C": 15.16, "Molière": 17.82}, {"distance_Å": 1.8, "r²SCAN": 1.586, "LDA": 0.074, "PBE0": 1.839, "ωB97M-V": 2.222, "Hartree–Fock": 4.895, "MP2": 1.897, "CCSD(T)": 2.187, "ZBL": 14.47, "Kr–C": 6.693, "Molière": 7.451}, {"distance_Å": 2.0, "r²SCAN": -1.481, "LDA": -2.727, "PBE0": -1.158, "ωB97M-V": -0.368, "Hartree–Fock": 1.534, "MP2": -0.742, "CCSD(T)": -0.751, "ZBL": 7.999, "Kr–C": 2.994, "Molière": 3.155}, {"distance_Å": 2.2, "r²SCAN": -2.722, "LDA": -3.52, "PBE0": -2.337, "ωB97M-V": -1.843, "Hartree–Fock": -0.061, "MP2": -1.903, "CCSD(T)": -2.086, "ZBL": 4.556, "Kr–C": 1.353, "Molière": 1.349}], "closest_approach": {"about": "The turning point of a head-on collision with that energy in the centre-of-mass frame, by interpolating each method's energies.", "values": [{"energy_eV": 1, "distance_Å": {"r²SCAN": 1.827, "LDA": 1.761, "PBE0": 1.84, "ωB97M-V": 1.875, "Hartree–Fock": 2.04, "MP2": 1.849, "CCSD(T)": 1.861, "ZBL": 2.777, "Kr–C": 2.277, "Molière": 2.271}, "formulas'_errors_in_%_of_r²SCAN's_distance": {"ZBL": 52.0, "Kr–C": 24.6, "Molière": 24.3}, "of_the_methods_but_Hartree–Fock": {"spread_in_%_of_r²SCAN's_distance": 6.2, "against_ZBL": "all stop the atoms closer together"}}, {"energy_eV": 3, "distance_Å": {"r²SCAN": 1.745, "LDA": 1.7, "PBE0": 1.755, "ωB97M-V": 1.766, "Hartree–Fock": 1.899, "MP2": 1.754, "CCSD(T)": 1.767, "ZBL": 2.354, "Kr–C": 1.999, "Molière": 2.012}, "formulas'_errors_in_%_of_r²SCAN's_distance": {"ZBL": 34.9, "Kr–C": 14.6, "Molière": 15.3}, "of_the_methods_but_Hartree–Fock": {"spread_in_%_of_r²SCAN's_distance": 3.9, "against_ZBL": "all stop the atoms closer together"}}, {"energy_eV": 10, "distance_Å": {"r²SCAN": 1.584, "LDA": 1.562, "PBE0": 1.595, "ωB97M-V": 1.603, "Hartree–Fock": 1.656, "MP2": 1.592, "CCSD(T)": 1.603, "ZBL": 1.923, "Kr–C": 1.701, "Molière": 1.732}, "formulas'_errors_in_%_of_r²SCAN's_distance": {"ZBL": 21.4, "Kr–C": 7.4, "Molière": 9.3}, "of_the_methods_but_Hartree–Fock": {"spread_in_%_of_r²SCAN's_distance": 2.6, "against_ZBL": "all stop the atoms closer together"}}, {"energy_eV": 30, "distance_Å": {"r²SCAN": 1.378, "LDA": 1.363, "PBE0": 1.383, "ωB97M-V": 1.386, "Hartree–Fock": 1.409, "MP2": 1.38, "CCSD(T)": 1.387, "ZBL": 1.57, "Kr–C": 1.436, "Molière": 1.482}, "formulas'_errors_in_%_of_r²SCAN's_distance": {"ZBL": 14.0, "Kr–C": 4.2, "Molière": 7.6}, "of_the_methods_but_Hartree–Fock": {"spread_in_%_of_r²SCAN's_distance": 1.7, "against_ZBL": "all stop the atoms closer together"}}, {"energy_eV": 100, "distance_Å": {"r²SCAN": 1.116, "LDA": 1.11, "PBE0": 1.117, "ωB97M-V": 1.118, "Hartree–Fock": 1.127, "MP2": 1.118, "CCSD(T)": 1.12, "ZBL": 1.232, "Kr–C": 1.156, "Molière": 1.215}, "formulas'_errors_in_%_of_r²SCAN's_distance": {"ZBL": 10.4, "Kr–C": 3.6, "Molière": 8.9}, "of_the_methods_but_Hartree–Fock": {"spread_in_%_of_r²SCAN's_distance": 0.9, "against_ZBL": "all stop the atoms closer together"}}, {"energy_eV": 300, "distance_Å": {"r²SCAN": 0.885, "LDA": 0.883, "PBE0": 0.886, "ωB97M-V": 0.886, "Hartree–Fock": 0.888, "ZBL": 0.963, "Kr–C": 0.916, "Molière": 0.981}, "formulas'_errors_in_%_of_r²SCAN's_distance": {"ZBL": 8.8, "Kr–C": 3.4, "Molière": 10.8}, "of_the_methods_but_Hartree–Fock": {"spread_in_%_of_r²SCAN's_distance": 0.4, "against_ZBL": "all stop the atoms closer together"}}, {"energy_eV": 1000, "distance_Å": {"r²SCAN": 0.663, "LDA": 0.662, "PBE0": 0.663, "ωB97M-V": 0.663, "Hartree–Fock": 0.663, "ZBL": 0.708, "Kr–C": 0.678, "Molière": 0.737}, "formulas'_errors_in_%_of_r²SCAN's_distance": {"ZBL": 6.8, "Kr–C": 2.3, "Molière": 11.3}, "of_the_methods_but_Hartree–Fock": {"spread_in_%_of_r²SCAN's_distance": 0.2, "against_ZBL": "all stop the atoms closer together"}}, {"energy_eV": 3000, "distance_Å": {"r²SCAN": 0.4895, "LDA": 0.489, "PBE0": 0.4894, "ωB97M-V": 0.4896, "Hartree–Fock": 0.4897, "ZBL": 0.511, "Kr–C": 0.4919, "Molière": 0.533}, "formulas'_errors_in_%_of_r²SCAN's_distance": {"ZBL": 4.4, "Kr–C": 0.5, "Molière": 8.9}, "of_the_methods_but_Hartree–Fock": {"spread_in_%_of_r²SCAN's_distance": 0.1, "against_ZBL": "all stop the atoms closer together"}}]}, "momentum_transfer_cross_section": {"about": "The classical scattering integral of 1 − cos θ over the impact area, at that energy in the centre-of-mass frame, by our own quadrature. A calculated curve counts only where it's positive, so the pair's attraction is left out. The nuclear stopping is the energy that the moving atom loses to one at rest, integrated over the impact area, and so is that area times half its loss in a head-on collision. It's for the elements' mean masses, and leaves out electronic stopping.", "values": [{"energy_eV": 100, "area_Å²": {"r²SCAN": 4.5, "LDA": 4.44, "PBE0": 4.52, "ωB97M-V": 4.53, "Hartree–Fock": 4.61, "MP2": 4.52, "CCSD(T)": 4.54, "ZBL": 5.51, "Kr–C": 4.79, "Molière": 5.22}, "formulas'_errors_in_%_of_r²SCAN's_area": {"ZBL": 22.3, "Kr–C": 6.4, "Molière": 16.0}, "nuclear_stopping": {"Ga on Os": {"energy_in_the_laboratory_eV": 137, "eV_Å²": {"r²SCAN": 242.0, "ZBL": 295.0}}, "Os on Ga": {"energy_in_the_laboratory_eV": 373, "eV_Å²": {"r²SCAN": 659.0, "ZBL": 806.0}}}}, {"energy_eV": 300, "area_Å²": {"r²SCAN": 2.9, "LDA": 2.88, "PBE0": 2.9, "ωB97M-V": 2.9, "Hartree–Fock": 2.92, "ZBL": 3.43, "Kr–C": 3.09, "Molière": 3.49}, "formulas'_errors_in_%_of_r²SCAN's_area": {"ZBL": 18.4, "Kr–C": 6.5, "Molière": 20.5}, "nuclear_stopping": {"Ga on Os": {"energy_in_the_laboratory_eV": 410, "eV_Å²": {"r²SCAN": 466.0, "ZBL": 552.0}}, "Os on Ga": {"energy_in_the_laboratory_eV": 1119, "eV_Å²": {"r²SCAN": 1270.0, "ZBL": 1510.0}}}}, {"energy_eV": 1000, "area_Å²": {"r²SCAN": 1.66, "LDA": 1.65, "PBE0": 1.66, "ωB97M-V": 1.66, "Hartree–Fock": 1.66, "ZBL": 1.92, "Kr–C": 1.75, "Molière": 2.06}, "formulas'_errors_in_%_of_r²SCAN's_area": {"ZBL": 15.7, "Kr–C": 5.9, "Molière": 24.2}, "nuclear_stopping": {"Ga on Os": {"energy_in_the_laboratory_eV": 1367, "eV_Å²": {"r²SCAN": 888.0, "ZBL": 1030.0}}, "Os on Ga": {"energy_in_the_laboratory_eV": 3728, "eV_Å²": {"r²SCAN": 2420.0, "ZBL": 2810.0}}}}, {"energy_eV": 3000, "area_Å²": {"r²SCAN": 0.937, "LDA": 0.935, "PBE0": 0.937, "ωB97M-V": 0.937, "Hartree–Fock": 0.937, "ZBL": 1.04, "Kr–C": 0.959, "Molière": 1.14}, "formulas'_errors_in_%_of_r²SCAN's_area": {"ZBL": 10.9, "Kr–C": 2.3, "Molière": 21.3}, "nuclear_stopping": {"Ga on Os": {"energy_in_the_laboratory_eV": 4100, "eV_Å²": {"r²SCAN": 1510.0, "ZBL": 1670.0}}, "Os on Ga": {"energy_in_the_laboratory_eV": 11185, "eV_Å²": {"r²SCAN": 4110.0, "ZBL": 4560.0}}}}]}, "electronic_states": {"about": "In r²SCAN. The screening is the energy as a share of the bare nuclei's repulsion. The spin is the excess of electrons with one spin over those with the other, or 2S. Where S² is well over S(S + 1), the determinant mixes several spin states, and its spin needn't be the true ground state's. Other methods' spins are given where their lowest configuration's differs. A dipole is positive if the second atom's end is. The next configuration's energy is over the lowest's, and is given only where one that was run lies within 1 eV. It has to differ in its numbers of σ, π, δ or φ electrons, or of doubly filled orbitals.", "values": [{"distance_Å": 0.35, "screening": 0.0843, "electrons": "39 σ, 44 π, 20 δ, 4 φ", "spin": 1, "S²": 0.75, "highest_filled_level_eV": -1.99, "dipole_D": 4.4, "next_configuration_eV": 0.14, "starts_tried": 5}, {"distance_Å": 0.4, "screening": 0.0654, "electrons": "38 σ, 45 π, 20 δ, 4 φ", "spin": 1, "S²": 0.75, "highest_filled_level_eV": -1.88, "dipole_D": -2.13, "next_configuration_eV": 0.24, "starts_tried": 6}, {"distance_Å": 0.45, "screening": 0.0517, "electrons": "38 σ, 45 π, 20 δ, 4 φ", "spin": 1, "S²": 0.76, "highest_filled_level_eV": -2.03, "dipole_D": -1.48, "next_configuration_eV": 0.09, "starts_tried": 6}, {"distance_Å": 0.5, "screening": 0.0413, "electrons": "39 σ, 44 π, 20 δ, 4 φ", "spin": 1, "S²": 0.75, "highest_filled_level_eV": -3.14, "dipole_D": -0.06, "starts_tried": 6}, {"distance_Å": 0.6, "screening": 0.026, "electrons": "39 σ, 44 π, 20 δ, 4 φ", "spin": 1, "S²": 0.75, "highest_filled_level_eV": -5.26, "dipole_D": 2.18, "starts_tried": 7}, {"distance_Å": 0.7, "screening": 0.0166, "electrons": "39 σ, 44 π, 20 δ, 4 φ", "spin": 1, "S²": 0.75, "highest_filled_level_eV": -5.05, "dipole_D": 1.73, "starts_tried": 7}, {"distance_Å": 0.8, "screening": 0.0109, "electrons": "39 σ, 44 π, 20 δ, 4 φ", "spin": 1, "S²": 0.76, "highest_filled_level_eV": -4.98, "dipole_D": 1.62, "starts_tried": 7}, {"distance_Å": 0.9, "screening": 0.00741, "electrons": "39 σ, 44 π, 20 δ, 4 φ", "spin": 1, "S²": 0.76, "highest_filled_level_eV": -4.94, "dipole_D": 1.47, "starts_tried": 7}, {"distance_Å": 1.0, "screening": 0.00508, "electrons": "39 σ, 44 π, 20 δ, 4 φ", "spin": 1, "S²": 0.76, "highest_filled_level_eV": -4.89, "dipole_D": 1.23, "starts_tried": 9}, {"distance_Å": 1.1, "screening": 0.00349, "electrons": "39 σ, 44 π, 20 δ, 4 φ", "spin": 1, "S²": 0.76, "highest_filled_level_eV": -4.85, "dipole_D": 1.04, "starts_tried": 9}, {"distance_Å": 1.2, "screening": 0.0024, "electrons": "39 σ, 44 π, 20 δ, 4 φ", "spin": 1, "S²": 0.76, "highest_filled_level_eV": -4.82, "dipole_D": 0.97, "starts_tried": 14}, {"distance_Å": 1.3, "screening": 0.00165, "electrons": "39 σ, 44 π, 20 δ, 4 φ", "spin": 1, "S²": 0.76, "highest_filled_level_eV": -4.56, "dipole_D": 0.97, "spin_in_other_methods": {"Hartree–Fock": 3}, "next_configuration_eV": 0.53, "starts_tried": 14}, {"distance_Å": 1.4, "screening": 0.00111, "electrons": "40 σ, 44 π, 19 δ, 4 φ", "spin": 3, "S²": 3.77, "highest_filled_level_eV": -4.48, "dipole_D": -0.04, "spin_in_other_methods": {"LDA": 1, "ωB97M-V": 1, "MP2": 1, "CCSD(T)": 1}, "next_configuration_eV": 0.05, "starts_tried": 20}, {"distance_Å": 1.5, "screening": 0.000714, "electrons": "40 σ, 44 π, 19 δ, 4 φ", "spin": 3, "S²": 3.77, "highest_filled_level_eV": -4.71, "dipole_D": 0.08, "spin_in_other_methods": {"LDA": 1, "ωB97M-V": 1, "MP2": 1, "CCSD(T)": 1}, "next_configuration_eV": 0.35, "starts_tried": 20}, {"distance_Å": 1.6, "screening": 0.000429, "electrons": "40 σ, 44 π, 19 δ, 4 φ", "spin": 3, "S²": 3.78, "highest_filled_level_eV": -4.62, "dipole_D": 0.13, "next_configuration_eV": 0.42, "starts_tried": 20}, {"distance_Å": 1.8, "screening": 8.42e-05, "electrons": "40 σ, 44 π, 19 δ, 4 φ", "spin": 3, "S²": 3.78, "highest_filled_level_eV": -4.12, "dipole_D": 0.11, "next_configuration_eV": 0.07, "starts_tried": 20}, {"distance_Å": 2.0, "screening": -8.73e-05, "electrons": "41 σ, 44 π, 18 δ, 4 φ", "spin": 3, "S²": 3.79, "highest_filled_level_eV": -4.44, "dipole_D": 1.4, "next_configuration_eV": 0.18, "starts_tried": 20}, {"distance_Å": 2.2, "screening": -0.000177, "electrons": "41 σ, 44 π, 18 δ, 4 φ", "spin": 3, "S²": 3.79, "highest_filled_level_eV": -4.69, "dipole_D": 0.71, "next_configuration_eV": 0.57, "starts_tried": 16}]}, "convergence_with_the_basis": [{"distance_Å": 0.5, "r²SCAN_eV": {"double_zeta": 2836.0, "triple_zeta": 2800.3, "quadruple_zeta": 2794.8}, "triple_over_quadruple_in_%": 0.2}, {"distance_Å": 0.9, "r²SCAN_eV": {"double_zeta": 283.3, "triple_zeta": 279.2, "quadruple_zeta": 277.7}, "triple_over_quadruple_in_%": 0.5}, {"distance_Å": 1.4, "r²SCAN_eV": {"double_zeta": 27.29, "triple_zeta": 26.99, "quadruple_zeta": 26.8}, "triple_over_quadruple_in_%": 0.7}, {"distance_Å": 1.8, "r²SCAN_eV": {"double_zeta": 1.635, "triple_zeta": 1.586, "quadruple_zeta": 1.552}, "triple_over_quadruple_in_%": 2.2}], "against_VASP": {"about": "How close VASP's PAW files can come. These are other runs than those above: r²SCAN without spin and with Fermi smearing of 0.3 eV, for the pair and its atoms, so that both codes treat spin and occupations alike. The values are free energies. VASP had its PBE-made files, a cubic box of 11 Å and the stated cutoff. Its error is against PySCF with all electrons, and includes those of its frozen cores, its overlapping spheres, its cutoff and its box, and that of PySCF's basis. The box's reached 3.5% in tests with Cs, at 3 eV. VASP's error is given as a percentage only where the all-electron repulsion is over 3 eV. A null is a run that didn't converge or finish, as VASP's may not where its spheres overlap far.", "values": [{"distance_Å": 1.0, "all_electrons_eV": 170.7, "VASP_eV": {"Ga and Os at 400 eV": 63.77, "Ga_d and Os_pv at 400 eV": 180.1, "Ga_sv_GW and Os_sv_GW at 900 eV": 213.0}, "error_in_%": {"Ga and Os at 400 eV": -62.7, "Ga_d and Os_pv at 400 eV": 5.5, "Ga_sv_GW and Os_sv_GW at 900 eV": 24.7}}, {"distance_Å": 1.1, "all_electrons_eV": 106.1, "VASP_eV": {"Ga and Os at 400 eV": 45.66, "Ga_d and Os_pv at 400 eV": 112.0, "Ga_sv_GW and Os_sv_GW at 900 eV": 124.4}, "error_in_%": {"Ga and Os at 400 eV": -56.9, "Ga_d and Os_pv at 400 eV": 5.6, "Ga_sv_GW and Os_sv_GW at 900 eV": 17.3}}, {"distance_Å": 1.2, "all_electrons_eV": 66.27, "VASP_eV": {"Ga and Os at 400 eV": 32.0, "Ga_d and Os_pv at 400 eV": 69.48, "Ga_sv_GW and Os_sv_GW at 900 eV": 73.72}, "error_in_%": {"Ga and Os at 400 eV": -51.7, "Ga_d and Os_pv at 400 eV": 4.9, "Ga_sv_GW and Os_sv_GW at 900 eV": 11.2}}, {"distance_Å": 1.3, "all_electrons_eV": 41.41, "VASP_eV": {"Ga and Os at 400 eV": 21.7, "Ga_d and Os_pv at 400 eV": 42.79, "Ga_sv_GW and Os_sv_GW at 900 eV": 44.24}, "error_in_%": {"Ga and Os at 400 eV": -47.6, "Ga_d and Os_pv at 400 eV": 3.4, "Ga_sv_GW and Os_sv_GW at 900 eV": 6.9}}, {"distance_Å": 1.4, "all_electrons_eV": 25.4, "VASP_eV": {"Ga and Os at 400 eV": 14.17, "Ga_d and Os_pv at 400 eV": 25.86, "Ga_sv_GW and Os_sv_GW at 900 eV": 26.47}, "error_in_%": {"Ga and Os at 400 eV": -44.2, "Ga_d and Os_pv at 400 eV": 1.8, "Ga_sv_GW and Os_sv_GW at 900 eV": 4.2}}, {"distance_Å": 1.5, "all_electrons_eV": 14.85, "VASP_eV": {"Ga and Os at 400 eV": 8.668, "Ga_d and Os_pv at 400 eV": 15.02, "Ga_sv_GW and Os_sv_GW at 900 eV": 15.32}, "error_in_%": {"Ga and Os at 400 eV": -41.6, "Ga_d and Os_pv at 400 eV": 1.2, "Ga_sv_GW and Os_sv_GW at 900 eV": 3.2}}, {"distance_Å": 1.6, "all_electrons_eV": 7.894, "VASP_eV": {"Ga and Os at 400 eV": 4.626, "Ga_d and Os_pv at 400 eV": 8.041, "Ga_sv_GW and Os_sv_GW at 900 eV": 8.136}, "error_in_%": {"Ga and Os at 400 eV": -41.4, "Ga_d and Os_pv at 400 eV": 1.9, "Ga_sv_GW and Os_sv_GW at 900 eV": 3.1}}, {"distance_Å": 1.8, "all_electrons_eV": 0.469, "VASP_eV": {"Ga and Os at 400 eV": -0.368, "Ga_d and Os_pv at 400 eV": 0.599, "Ga_sv_GW and Os_sv_GW at 900 eV": 0.523}}, {"distance_Å": 2.0, "all_electrons_eV": -2.401, "VASP_eV": {"Ga and Os at 400 eV": -2.627, "Ga_d and Os_pv at 400 eV": -2.34, "Ga_sv_GW and Os_sv_GW at 900 eV": -2.396}}, {"distance_Å": 2.2, "all_electrons_eV": -3.289, "VASP_eV": {"Ga and Os at 400 eV": -3.364, "Ga_d and Os_pv at 400 eV": -3.263, "Ga_sv_GW and Os_sv_GW at 900 eV": -3.288}}, {"distance_Å": 2.4, "all_electrons_eV": -3.37, "VASP_eV": {"Ga and Os at 400 eV": -3.396, "Ga_d and Os_pv at 400 eV": -3.356, "Ga_sv_GW and Os_sv_GW at 900 eV": -3.365}}]}, "notes_on_the_results": {"doubts": ["At 1.3, 1.4, 2 Å a coupled-cluster amplitude is over 0.25, so one determinant describes the pair poorly, and MP2 and CCSD(T) are less sure there."]}, "run_times": ["a free atom's levels in PySCF, in r²SCAN and then Hartree–Fock, to choose its frozen core, 2 runs (1 atoms): 3 to 20 s each on 16 vCPUs (AMD EPYC).", "all-electron runs of a free atom in PySCF: a search of its configurations in r²SCAN, and then LDA, PBE0, ωB97M-V, Hartree–Fock, MP2 and CCSD(T), 2 runs (1 atoms): 23 to 340 s each on 16 vCPUs (AMD EPYC, Intel Xeon).", "all-electron runs of the pair at each distance in PySCF: a search of its configurations in r²SCAN, and then LDA, PBE0, ωB97M-V, Hartree–Fock, MP2 and CCSD(T) (2 atoms): 6,525 s on 32 vCPUs (AMD EPYC).", "a search of the pair's configurations, in all-electron Hartree–Fock in PySCF (2 atoms): 2,982 s on 32 vCPUs (AMD EPYC).", "all-electron runs of a free atom in PySCF, from each high-spin filling of its s and d orbitals: r²SCAN, LDA, PBE0, ωB97M-V, Hartree–Fock, MP2 and CCSD(T) (1 atoms): 631 s on 16 vCPUs (AMD EPYC).", "all-electron r²SCAN single points without spin in PySCF, of the pair and its atoms (2 atoms): 163 s on 16 vCPUs (AMD EPYC)."]}